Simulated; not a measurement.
{"formula": "LuYO3", "space_group": "C2", "property": "surface energy and band edges", "of": {"face": "(1 1 0)", "terminations": ["O, with YO at 0.09 Å and Y2O at 0.29 Å beneath it as cut", "YO3, with Lu3O3 at 0.28 Å beneath it as cut"]}, "method": {"name": "r²SCAN on a slab, with HSE06 for the band edges that are marked so", "program": "dft", "known_error": "In our tests on ten faces, ionisation energies were on average 0.4 eV off in HSE06 and 0.8 in r²SCAN, and up to 1.1 and 1.7 too low (MgO), and seven faces' affinities 0.3 and 0.4 eV off on average, and up to 0.9 and 1.2; the surface energy is untested."}, "notes": ["The band edges are the crystal's own, and leave out the face's states in the gap, which either side may hold.", "The cut breaks 9.0 Y–O (2.26 to 2.33 Å) and 6.4 Lu–O (2.19 to 2.31 Å) bonds per nm², for the two new faces together.", "The slab's two sides differ, so its energy and stress are their means, and any pair of numbers is in the order of the terminations.", "The slab is bare and stoichiometric. A learned potential (PET-OMat) chose its cut and starting positions, from which r²SCAN relaxed it, with its middle held. A reconstruction may have been missed.", "The remaining notes are on the crystal's structure and ground state.", "The gap in r²SCAN is typically 20 to 30% too narrow, by our tests."], "caution": "Some of these results are doubtful; see the notes after them.", "structure": {"cell": {"a": 14.822, "b": 10.485, "c": 10.481, "beta": 135}, "sites": [["Lu", "2a", 0, 0, 0], ["Lu", "2a", 0, 0.4987, 0], ["Lu", "4c", 0.2181, 0.4671, 0.9683], ["Lu", "4c", 0.249, 0.2171, 0.2156], ["Lu", "4c", 0.2491, 0.717, 0.2806], ["Y", "2b", 0, 0.4357, 0.5], ["Y", "2b", 0, 0.9343, 0.5], ["Y", "4c", 0.0009, 0.217, 0.7515], ["Y", "4c", 0.0024, 0.7175, 0.7549], ["Y", "4c", 0.2187, 0.9671, 0.4684], ["O", "4c", 0.0994, 0.3477, 0.9925], ["O", "4c", 0.0989, 0.8472, 0.2039], ["O", "4c", 0.101, 0.0886, 0.4936], ["O", "4c", 0.1016, 0.5882, 0.7109], ["O", "4c", 0.1278, 0.5756, 0.2768], ["O", "4c", 0.1299, 0.3566, 0.4793], ["O", "4c", 0.1302, 0.0733, 0.9791], ["O", "4c", 0.1323, 0.8589, 0.785], ["O", "4c", 0.1407, 0.1195, 0.2578], ["O", "4c", 0.1422, 0.8123, 0.5228], ["O", "4c", 0.1442, 0.616, 0.0255], ["O", "4c", 0.1454, 0.316, 0.7663]], "relaxed_in": "r²SCAN", "starting_structure": "a guess, made by putting other elements into another crystal's structure, and relaxing or resizing it with learned potentials", "slab": {"atoms": 120, "thickness_A": 22.2, "surface_cell": {"a": 9.08, "b": 9.08, "gamma": 70.5}}}, "values": {"mean_surface_energy_J_per_m2": 1.41, "ionisation_energy_eV": [4.97, 5.18], "electron_affinity_eV": [0.56, 0.77], "ionisation_energy_hse06_eV": [5.81, 6.0], "electron_affinity_hse06_eV": [0.24, 0.43], "filled_surface_states_above_valence_top_eV": 0.33, "empty_surface_states_below_conduction_bottom_eV": 0.68, "mean_tensile_surface_stress_averaged_over_directions_N_per_m": 0.4, "outer_atoms_move_out_from_slab_middle_A": [{"O": -0.08}, {"O": -0.07, "Y": -0.16}]}, "ground_state": {"method": "r²SCAN", "program": "dft", "energy_above_hull_meV_per_atom": 3, "magnetic_order": "none"}, "notes_on_the_results": {"notes": ["The lowest of the face's empty states lies only 1.25 eV under the lower of the two vacuum levels. If it's on that side, it may reach well outside the face.", "Another cut of this face gives 1.4 J/m², as the mean of its two sides."]}, "run_times": {"this_property": ["The learned potential PET-OMat, first guess at the structure, which DFT may not use (40 atoms): 11 s on 4 vCPUs (AMD EPYC).", "The learned potential PET-OMat, screening and relaxations of candidate slabs, 4 runs: from 73 s (at most 128 atoms, 1 face) to 9.0 min (at most 128 atoms, 12 faces) on 16 vCPUs (AMD EPYC), summing to 17 min.", "r²SCAN single point, 23 runs: from 15 s (80 atoms, 4 k-points, cell with vacuum) to 4.9 min (240 atoms, 4 k-points, cell with vacuum) on 16 vCPUs (AMD EPYC), summing to 33 min.", "r²SCAN relaxation in a fixed cell, 10 runs (4 k-points, cell with vacuum): from 44 s (80 atoms, 6 steps) to 7.3 min (240 atoms, 6 steps) on 16 vCPUs (AMD EPYC), summing to 19 min.", "r²SCAN single point with band energies, 5 runs (bands at 14 k-points, cell with vacuum): from 3.0 min (120 atoms, 9 k-points) to 18 min (240 atoms, 4 k-points) on 16 vCPUs (AMD EPYC), summing to 32 min.", "r²SCAN single point with band energies, 2 runs (40 atoms, bands at 1 k-point): 15 s (2×2×2 k-mesh) and 37 s (16 k-points) on 4 vCPUs (AMD EPYC).", "HSE06 single point (40 atoms, 2×2×2 k-mesh): 38 s on 16 vCPUs (AMD EPYC).", "HSE06 single point, 5 runs (cell with vacuum): from 1.7 min (80 atoms, 4 k-points) to 3.5 min (160 atoms, 1 k-point) on 16 vCPUs (AMD EPYC), summing to 14 min.", "Together these used 31 vCPU-hours.", "These runs were for 5 cuts of its faces together."]}}